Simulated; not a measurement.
{"fragment": "MoO2Br2", "formula": "MoO2Br2", "covered_by": "Zn*, 16 in the cell, or 14.3 a nm²", "face": "Mo(110)", "about": "Part of a network of reactions for the thermal atomic layer deposition of Mo on itself. The slab was cut from the crystal at rev-vdW-DF2's lattice (a = 3.149 Å), and is 6.7 Å thick, with its lowest 50% of atoms held. In rev-vdW-DF2's tests of this slab with Cl, CO and an adatom, a finer k-mesh than the energies' moved an energy of adsorption by up to 0.03 eV (1.5%), a wider cell (where the site was the same) by 0.02 eV (0.8%), and more held layers by 0.02 eV (0.9%), where the percentages are of those energies' mean size. ", "method": "Plane-wave PAW DFT in our DFT code. rev-vdW-DF2 made the structures and vibrations, from starts that learned potentials proposed, and r²SCAN+rVV10, optB88-vdW and RPBE are single points on those structures. optB88-vdW is close kin to rev-vdW-DF2, so their agreement shows little. RPBE has no dispersion, so it binds large fragments too weakly, to the slab and to each other. A star marks what is adsorbed. Energies are electronic, with no zero-point energy unless they say so. PET-MAD ran with D3 dispersion. The slab is Mo64, with its lowest 32 atoms held, in a cell of 1.12 nm² by 27.5 Å, with a dipole correction. Its k-mesh is 2×2 shifted for structures and 3×3 for energies, which are extrapolated from a Gaussian smearing of 0.2 eV. Each energy had a search for lower electronic states. rev-vdW-DF2's also tested for a magnet, and the other methods have spin only where it found one. In a bond or a structure the slab's atoms are marked (s) and the layer's (l), and z is from the slab's highest atom under the layer alone. Atoms count as bonded within 1.22 times the sum of their covalent radii plus 0.1 Å, and hollows of different stacking aren't told apart. Wavenumbers are with the slab held still, so by the reduced mass the stretch of a bond to one of its atoms is too low, by up to about half where that atom is much the lighter. The layer is held still too, so the stretch of a heavy atom's bond to one of its light atoms can be several times too low. The layer serves as the surface. Its atoms stay near their places in the lowest arrangement found in which all touch the slab, and none of the slab's moves by over about 1.8 Å. Each energy is taken against that layer alone. Whatever the equation names is added to the whole layer. Whether such a layer would form, or last at a process's temperature, isn't tested here.", "the_layer_alone_in_rev-vdW-DF2": {"copies_by_their_bonds": {"Zn to 4 Mo": 16}, "contacts_of_bonding_length_between_copies": {"Zn–Zn": 32}}, "known_errors": ["Against 9 binding energies of H, O and small molecules on Ru, Rh and Ir, derived from measurements, the mean absolute error was 0.33 eV (29% of the mean size) in rev-vdW-DF2, 0.49 (43%) in r²SCAN+rVV10, 0.33 (29%) in optB88-vdW and 0.29 (25%) in RPBE. In rev-vdW-DF2, all of them were too strong. RPBE's error is mostly that of NH₃ and two alkanes, which it binds too weakly or not at all. In rev-vdW-DF2, 7 differences between them of over 0.2 eV (0.61 on average) were 25% off, and 100% had the right sign. So rev-vdW-DF2 missed our pass mark (0.2 eV and 25%, with differences under 50% off and 85% right in sign). Trends between faces are barely tested. No measured case had a halogen, a precursor or a large ligand, or was on Mo or a compound.", "In all 26 whole reactions that were checked against tabulated enthalpies (of metal halides, carbonyls and RuO₄), all four methods put the way from the gaseous precursor to the film too far uphill, by a mean 1.6 to 1.9 eV a molecule (47% to 57% of the mean size). Their spread doesn't show this error, and how it's shared among the steps is unknown.", "That check is of clean faces. Among spectators only two values were checked, water's binding among O on Ru and CO's barrier to burning among O on Rh (with 0.44 of a layer, against the measured 0.5), and the mean absolute error was 0.18 eV (20% of the mean size) in rev-vdW-DF2, 0.33 (37%) in r²SCAN+rVV10, 0.18 (21%) in optB88-vdW and 0.27 (30%) in RPBE. These are too few for a pass.", "A lower arrangement may exist. A fragment that is no step's reactant has seldom had such a start.", "Of 161 random states and tops on covered faces, a search twice as long from another seed found one lower by over 0.1 eV for 29 (18%), by 1.12 eV at most, and only a higher one for 25. It found one for 1 of the 2 that had none.", "In 14 random cases with no spin in the narrower cells, VASP's r²SCAN+rVV10 gave the saddles' heights over their two ends within 0.008 eV of this program's on average (1.0% of their mean size), and 0.04 eV at worst."], "search": "The learned potential PET-MAD relaxed 112 starts, and then 96 changes to the lowest. The starts brought the free molecule down onto the layer, so a lower form may lie behind a barrier. Another learned potential relaxed the lowest again, with more starts. DFT relaxed 5 of the proposed structures.", "reaction": "MoO2Br2(g) → MoO2Br2*", "its_energy_eV": {"covered": {"rev-vdW-DF2": -1.32, "r²SCAN+rVV10": -1.82, "optB88-vdW": -1.45, "RPBE": 0.07, "range": "1.89 eV, 162% of their mean size (0.50 eV without RPBE)", "signs": "differ, but only by RPBE's"}, "clean": {"rev-vdW-DF2": -5.44, "r²SCAN+rVV10": -6.05, "optB88-vdW": -5.37, "RPBE": -3.3}}, "rise_from_the_clean_face_eV": {"rev-vdW-DF2": 4.11, "r²SCAN+rVV10": 4.22, "optB88-vdW": 3.92, "RPBE": 3.37, "range": "0.85 eV, 22% of their mean size (0.30 eV without RPBE)", "signs": "agree"}, "in_rev-vdW-DF2": {"bonded": "Mo to 1 Zn; Br to 1 Zn (×2); O to 1 Zn", "bonded_on_the_clean_face": "Mo to 4 Mo; Br to 3 Mo; Br to 2 Mo; O to 2 Mo; O to 3 Mo", "bonds_to_the_slab_Å": {"Mo1–Zn(l)": [2.66], "Br2–Zn(l)": [2.53], "Br3–Zn(l)": [2.68], "O4–Zn(l)": [2.0]}, "own_bonds_Å": {"Mo1–Br2": 2.74, "Mo1–Br3": 2.55, "Mo1–O4": 1.79, "Mo1–O5": 1.69}, "bader_charge_e": -0.94, "bader_charges_e": {"Mo1": 1.78, "Br2": -0.5, "Br3": -0.48, "O4": -0.98, "O5": -0.75}, "work_function_eV": {"the_layer_alone": 4.59, "with_it": 5.07}, "wavenumbers_cm-1": "26 34 58 71 94 96 115 130 158 181 207 241 349 737 962", "structure_Å": "Mo1 0.00 0.00 4.65; Br2 0.29 2.72 4.66; Br3 -2.47 0.58 4.82; O4 -0.30 -1.63 3.98; O5 1.20 -0.07 5.83; Zn(l) 0.91 0.58 2.22; Zn(l) -0.14 3.20 2.22; Zn(l) -2.02 0.63 2.18; Zn(l) -1.13 -2.12 2.22"}, "doubts": ["Some of these results are doubtful; see the notes after them."], "notes_on_the_results": {"doubts": ["On PET-MAD 97 of 112 starts of MoO2Br2* on the clean face broke up, so it may split as it lands. Its state is only the lowest that stayed whole."]}, "run_times": ["a search for a fragment's layers with the learned potential PET-MAD (89 atoms): 1,170 s on 16 vCPUs (AMD EPYC).", "anneals by molecular dynamics, and relaxations with a learned potential, and not DFT (80 atoms): 114 s on one shared H100.", "relaxations with a learned potential, and not DFT, 2 runs (80 to 85 atoms): 1 to 21 s each on one shared H100.", "rev-vdW-DF2 relaxation of a slab in our DFT code, 6 runs (80 to 85 atoms): 41 to 732 s each on 16 vCPUs (AMD EPYC, Intel Xeon).", "rev-vdW-DF2 single point on a slab in our DFT code, with a search for lower electronic states, 4 runs (80 to 85 atoms): 30 to 958 s each on 16 vCPUs (AMD EPYC, Intel Xeon).", "a search for a fragment's poses with the learned potential PET-MAD (85 atoms): 899 s on 16 vCPUs (Intel Xeon).", "r²SCAN+rVV10 single point on a slab in our DFT code, with a search for lower electronic states, 2 runs (80 to 85 atoms): 274 to 695 s each on 16 vCPUs (Intel Xeon).", "optB88-vdW single point on a slab in our DFT code, with a search for lower electronic states, 2 runs (80 to 85 atoms): 66 to 92 s each on 16 vCPUs (AMD EPYC).", "RPBE single point on a slab in our DFT code, with a search for lower electronic states, 2 runs (80 to 85 atoms): 69 to 72 s each on 16 vCPUs (AMD EPYC).", "rev-vdW-DF2 force constants of an adsorbate by finite differences in our DFT code (85 atoms): 526 s on 16 vCPUs (AMD EPYC)."]}